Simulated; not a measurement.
{"formula": "Sn5TeS4", "space_group": "C2/m", "property": "orbital make-up of the electronic states", "method": {"name": "r²SCAN+rVV10, with Löwdin's projections of the states", "program": "our DFT code", "known_error": "In our tests on 61 crystals, our DFT code and VASP agreed within 0.05 eV on a centre and 1 point on a share nine times in ten, but another choice of orbitals often changes a share by 10 to 60% of itself, and typically moves a centre by 0.1 eV, or by 0.3 for an early metal's d and 0.7 for a metal's p."}, "notes": ["Our DFT code projects the states on free atoms' orbitals, made orthogonal by Löwdin's method, and our own script averages over energy, so counts and shares are approximate.", "A shell's centre is the mean energy of the middle 80% of its filled states, over all its element's atoms, and its marks are the means around their 10% and 90% points. Its count includes its share of the bonds, so a formally empty shell has one too.", "Energies are from the Fermi level, and states are counted down to −17 eV. A shell may have gaps between its marks, so its centre is a mean and needn't be a level. Weight in a distant band can pull a mark far out, and the centre too.", "Densities of states are of both spins, and are converged to about 5%, except beside narrow peaks and in dips. Those at the Fermi level are averaged over about 0.1 eV, so beside a steep edge they take in its tail.", "The rest of the states lies in shells that aren't named, such as most elements' outer s, or in no orbital, as between the atoms.", "These states are calculated without spin–orbit coupling, which would split Sn 5p and Te 5p."], "caution": "The crystal's structure or ground state is in some doubt; see the notes after the results.", "structure": {"cell": {"a": 13.738, "b": 4.16, "c": 10.277, "beta": 119.19}, "sites": [["Sn", "2a", 0, 0, 0], ["Sn", "4i", 0.2042, 0, 0.813], ["Sn", "4i", 0.3915, 0, 0.6186], ["Te", "2c", 0, 0, 0.5], ["S", "4i", 0.2033, 0, 0.2788], ["S", "4i", 0.4175, 0, 0.1174]], "relaxed_in": "r²SCAN+rVV10", "starting_structure": "a calculated one from the Alexandria database"}, "values": {"filled_shells": {"Sn 5s": {"electrons_per_atom": 1.9, "centre_eV": -6.43, "lower_mark_eV": -9.8, "upper_mark_eV": -1.4}, "Sn 5p": {"electrons_per_atom": 1.7, "centre_eV": null, "lower_mark_eV": null, "upper_mark_eV": -1.7}, "Te 5s": {"electrons_per_atom": 1.7, "centre_eV": -12.03, "lower_mark_eV": -12.5, "upper_mark_eV": -8.1}, "Te 5p": {"electrons_per_atom": 4.3, "centre_eV": -3.53, "lower_mark_eV": -7.3, "upper_mark_eV": -1.5}, "S 3p": {"electrons_per_atom": 4.6, "centre_eV": -3.97, "lower_mark_eV": -7.3, "upper_mark_eV": -1.6}}, "states_at_the_fermi_level_per_eV_per_atom": 0.003, "mean_states_per_eV_per_atom_in_ranges_from_the_fermi_level": {"−1.5 to 0 eV": 0.27, "−0.3 to 0 eV": 0.011, "0 to 0.3 eV": 0.039, "0 to 1.5 eV": 0.41}, "shares_at_the_fermi_level_percent": {"Sn 5p": 55, "S 3p": 14, "Sn 5s": 10, "Te 5s": 4, "Te 5p": 3, "the rest": 14}, "states_at_the_fermi_level_per_eV_per_atom_of_its_element": {"Sn 5s": 0.001, "Sn 5p": 0.004, "Te 5s": 0.001, "Te 5p": 0.001, "S 3p": 0.001}}, "ground_state": {"method": "r²SCAN+rVV10", "program": "our DFT code", "energy_above_hull_meV_per_atom": 90, "magnetic_order": "none"}, "notes_on_the_results": {"notes": ["Part of Sn 5p lies far down, among the s bands, which pull its lower mark down to −13.4 eV, and can pull its centre too, which comes out at −5.12 eV, so neither is given as a value.", "Within 1.5 eV of the Fermi level the density of states, per eV and atom and averaged over about 0.1 eV, is highest (0.71) at +1.25 eV. Within 1.5 eV of the Fermi level it is lowest (0.003) at the Fermi level.", "The remaining notes are on the crystal's structure and ground state.", "The ground state's bands, in r²SCAN+rVV10, touch or overlap only slightly, and that functional can close a real gap."]}, "run_times": {"this_property": ["Our DFT code, r²SCAN+rVV10 single point with density of states (10 atoms, 8×8×8 k-mesh, 17×17×17 k-mesh for the density of states): 1.9 min on 16 vCPUs (AMD EPYC)."]}}